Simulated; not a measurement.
{"title": "A matched pair for the selective deposition of HfO₂: Hf(NMe₂)₄, with BuPO₃H₂ as the inhibitor, on oxidised Co and on HfO₂", "precursor": "Hf(NMe₂)₄ [tetrakis(dimethylamido)hafnium]", "inhibitor": "BuPO₃H₂ [butylphosphonic acid]", "co-reactant": "H₂O [water]", "series": ["Selective deposition: Hf(NMe₂)₄ [tetrakis(dimethylamido)hafnium], after BuPO₃H₂ [butylphosphonic acid], on two surfaces. The first is each member in turn, and the second is amorphous HfO₂ with 6.7 OH per nm²", "Selective deposition: Hf(NMe₂)₄ [tetrakis(dimethylamido)hafnium], after each inhibitor, on two surfaces. The first is wurtzite CoO(0001) with 5.7 bridging OH per nm² (a model of cobalt's native oxide), and the second is amorphous HfO₂ with 6.7 OH per nm²"], "method": "Plane-wave PAW DFT, on periodic slabs. Learned potentials quenched any glass and proposed the poses and paths, and r²SCAN+rVV10 refined the lowest, so it gives the structures, bond lengths and charges. The other functionals' energies are single points on those structures, with hybrids only where the slab has a gap. A lower pose or path may exist, and only a few sorts of first reaction were searched. On a layer those were up to three sorts at what is left of the surface, and one attack on the inhibitor.", "known_errors": "Such calculations failed our test of whether they predict a measured selectivity. A kinetic rule, which we fixed beforehand, turned their energies into a call of growth on one surface, on the other, or with no selectivity. It was right for 22 of 50 published cases (44%), where always saying “no selectivity” is right for 25. Of the 25 selective cases it got 6 and had 3 backwards, and it called 9 of the other 25 selective. Where all the functionals agreed it was right for 19 of 38. On 24 further cases it got 11, as does that same guess. This tests the slabs, the energies and that rule together, and says nothing of any one energy's accuracy. The simpler comparisons of rates that are given here weren't tested themselves, and neither they nor the methods' agreement should be read as a forecast of whether or where a film grows. Each surface is one small, ideal patch, which is taken to stay as it is. A rate is that of the most reactive site that was found, however scarce, so a face with few such sites can seem as reactive as one with many. Steps, grain boundaries, dirt, later reactions, the precursor's decomposition in the gas and the growth of nuclei are left out, so a ratio of first steps' rates isn't a film's selectivity. This method's transition states missed our check against measurements: r²SCAN+rVV10 put 18 of 19, mostly of small molecules on silicon and metals, lower against the gas than experiments do, and was off by 0.38 eV on average (76% of their mean size, or 3.7 decades in a rate at 250 °C), and rev-vdW-DF2 by 0.30 eV (59%). A second check judged r²SCAN+rVV10's mean errors by pass marks that we fixed beforehand. Its measurements are mostly of small molecules, and its desorptions mostly of weakly bound ones, near 200 K. The 55 free-energy barriers to desorption from metals were 22% off, mostly too high, which passes, but is no better than guessing one value for all (rev-vdW-DF2 was 30% off, mostly too low, and misses). Without Au and Ag r²SCAN+rVV10's error is 32%, which would miss. The 31 on bare oxides and graphite were 18% off, which passes (rev-vdW-DF2 was 29% off, and misses). The 20 prefactors of desorption were 1.5 decades off, mostly too high, which only just passes, but is no better than guessing one value for all. The 16 free-energy barriers to a first reaction on metals were 26% off, mostly too low, which misses (rev-vdW-DF2 was 26% off, mostly too low, and misses). The 14 free-energy barriers to a layer's decomposition on metals were 51% off, mostly too high, which misses, and is no better than guessing one value for all (rev-vdW-DF2 was 50% off, and misses). The worst was four times too high, in a perfect layer that left its fragments no free site, and 3 more layers gave no value. The 10 chances that a precursor reacts at a collision were 4.2 decades off, too high in 8, which misses, and is no better than guessing one value for all (rev-vdW-DF2 was 4.0 decades off, too high in 8, and misses). About half of those references are our estimates from the dose that saturates a face, whereas the calculation is for its best site. The 12 chances that H₂ or CH₄ reacts at a collision with a metal were 1.6 decades off, too high in 12, which passes (rev-vdW-DF2 was 1.0 decades off, too high in 10, and passes). The 43 full layers' densities were 27% off, which misses. On metals the outcome was right for 42 of 43 molecules that react on heating, and 18 of 27 that leave whole, which misses. Another 5 of its slowest cases hadn't ended. No rate was checked for a precursor of Mo, Ru or Hf, on a native oxide, or for any precursor on a layer. On the cobalt oxide, rev-vdW-DF2 and optB88-vdW nearly close the slab's gap (to 0.1 and 0.2 eV, against 0.9 in r²SCAN+rVV10 and 2.6 in HSE06-D3(BJ)), so their values there deserve less trust. For two layers' loss by heat they put the products 0.4 to 1.1 eV (18 to 36%) below r²SCAN+rVV10's, where HSE06-D3(BJ) put them 0.3 eV above.", "definitions": "Energies are electronic ones, in eV, with no zero-point term. A binding energy, a top and a reaction energy count from the surface and the molecule apart, and are negative where they lie lower. A reaction's top is its highest saddle, or what stands in for one, and its products may lie higher still. Its barrier is that top above the whole molecule's bound state, as it's given. No barrier was searched between that state and the gas or a path's start, so the desorption barrier is taken as the binding's size. A reaction's values are those of the site where its path was followed, and its product may lie lower at another. A table of the fastest reaction's rates takes each method's own fastest at each temperature. But on a layer each reaction's way in from the gas was followed too, and gives the top where it's the harder step. A layer's loss counts from the intact layer, with any co-reactant apart. It's that of one of the better-held molecules, so a weaker one may go sooner, and the last ones later. A method that has no value for it is given r²SCAN+rVV10's in the fates. Those and the uptakes are a freshly dosed layer's, before any co-reactant. A star marks what is bound to the surface, and ·H a molecule or ligand that has taken up a hydrogen.", "rates": {"about": "Rates are by transition-state theory, from each named method's energies on r²SCAN+rVV10's structures, with a value for each temperature. The spread is the range of the methods' logarithms. rev-vdW-DF2 and optB88-vdW are close kin, so their agreement shows little. Gases are ideal, with their translation, rigid rotation, symmetry number and spin. Calculated vibrations are r²SCAN+rVV10's harmonic ones, of the whole molecule and of the surface's light atoms that it engages. A small imaginary one counts as real, and any under 50 cm⁻¹ is raised to that. Estimated vibrations come from a rule of ours, which turns a gas's rigid motions into soft vibrations and is fitted to calculated ones, so their prefactors are only typical ones. On 919 calculated states, most of them outside that fit, it misses the free energy's thermal part by 12% on average (about 13-fold in a rate at 280 °C), and by far more with bulky ligands, so it's shifted to match a like calculated state where there is one. For a bulky precursor that is bonded or reacting on an insulator's layer, that shift instead comes from fits of ours to how tightly its structure is held, made on about 4,000 calculated states. With each face left out in turn, they miss those states' thermal part by 5% on average (about threefold in a rate at 250 °C). They're less sure in the most crowded states, and at a top that is no saddle. Every site is taken to cover 0.2 nm², to match the calculated one, to ignore its neighbours and to trap each molecule that strikes it while it's empty. Desorption follows from that by detailed balance. “At once” marks a constant over kT/h, about 10¹³ s⁻¹, where this theory fails and no spread is given. A reaction's rate is how fast an unreacted site is converted for good, if that were its only reaction. A product can fall back until its by-product leaves, or until a further step uses it up, which is assumed to take a second. Only the time that a site spends unreacted is counted, so a rate can exceed that step's. A reaction with no barrier, whose product lies below the bound molecule, is taken straight from the gas, with no wait as that molecule, so its rate is an upper limit. A layer's group that leaves as a molecule counts as lost only once it's in the gas. The rate includes the wait for a molecule, so it can't exceed the collisions, and methods that all reach that limit may still differ on the barrier. Tunnelling, other conformers and a weakly bound molecule's free gliding are left out, so the spread isn't the whole error. These are single steps on an ideal face, and not rates of growth.", "celsius": [150, 250, 350], "pressures_Pa": {"precursor": 10, "inhibitor": 100, "co-reactant": 100}}, "surfaces": {"oxidised Co": {"is": "wurtzite CoO(0001) with 5.7 bridging OH per nm² (a model of cobalt's native oxide)", "note": "A real native oxide is disordered, has the metal beneath it, and is closer to Co(OH)₂ and rock-salt CoO, whose Co has six bonds. Wurtzite stands in for those because a rock-salt slab had several orbital states within about 0.1 eV, between which repeated runs differed. No Hubbard U is applied to Co.", "slab's_band_edges_from_the_vacuum_eV": {"r²SCAN+rVV10": {"highest_filled": -4.19, "lowest_empty": -3.25}, "HSE06-D3(BJ)": {"highest_filled": -5.26, "lowest_empty": -2.65}}}, "HfO₂": {"is": "amorphous HfO₂ with 6.7 OH per nm²", "note": "This is one patch of 1.2 nm² of one glass, whose sites differ from each other and from other patches'.", "slab's_band_edges_from_the_vacuum_eV": {"r²SCAN+rVV10": {"highest_filled": -5.69, "lowest_empty": -1.4}, "HSE06-D3(BJ)": {"highest_filled": -6.39, "lowest_empty": -1.07}}}}, "precursor_on_the_clean_surfaces": {"HfO₂": {"cell": "1.19 nm², 105 atoms before the gas, 1×1 k-points and 540 eV", "doubts": ["Some of these results are doubtful; see the notes after them."], "whole_molecule": {"held_by": "1 bond between its Hf and the face's O, 1 bond between its N and the face's Hf and 1 hydrogen bond between its N and the face's H", "shortest_distances_Å": {"its Hf to the face's O": 2.13, "its N to the face's Hf": 2.33, "its N to the face's H": 1.88}, "its_most_stretched_bond": "Hf–N, by 11%", "bader_charge_of_the_bound_molecule_e": 0.07, "binding_energy_eV": {"r²SCAN+rVV10": -2.19, "rev-vdW-DF2": -1.83, "optB88-vdW": -2.14, "HSE06-D3(BJ)": -2.18, "ωB97M-V": -2.24, "spread": "0.41 eV (19%)"}, "vibrations": "calculated", "desorption": {"log10_rate_constant_per_second": {"r²SCAN+rVV10": [-2.5, 2.2, 5.5], "rev-vdW-DF2": [1.7, 5.7, 8.3], "optB88-vdW": [-1.9, 2.7, 5.9], "HSE06-D3(BJ)": [-2.4, 2.3, 5.5], "ωB97M-V": [-3.2, 1.7, 5.0], "spread": [4.9, 4.0, 3.3]}}}, "fastest_reaction_by_r²SCAN+rVV10_at_250_C": {"equation": "O–H* + Hf(NMe₂)₄ → O–Hf(NMe₂)₃* + HNMe₂", "doubts": ["Some of these results are doubtful; see the notes after them."], "sort": "exchange of its NMe₂ with the face's O–H", "lengths_at_its_top_Å": {"O–H, parting": 1.1, "H–N, forming": 1.5, "Hf–O, forming": 2.56}, "desorption_barrier_of_the_by_product_eV": {"r²SCAN+rVV10": 1.08, "rev-vdW-DF2": 0.94, "optB88-vdW": 1.08, "HSE06-D3(BJ)": 0.92, "ωB97M-V": 1.17, "spread": "0.25 eV (23%)"}, "vibrations": "calculated and estimated", "notes_on_the_results": {"doubts": ["Another proposed path, which might be lower, came to nothing in DFT."]}}, "other_reactions": [{"equation": "Hf(NMe₂)₄ → HfC₈H₂₄N₄(H)*, with what it took from the face in brackets", "no_result": "DFT followed it, but its top, its product or its rate was unsound, so its values are left out. As calculated it wasn't clearly faster than those that are given, though it might be."}, {"equation": "Hf(NMe₂)₄ → Hf(NMe₂)₃* + NMe₂*", "no_result": "DFT followed it, but its top, its product or its rate was unsound, so its values are left out. As calculated it wasn't clearly faster than those that are given, though it might be."}], "notes_on_the_results": {"doubts": ["The face has rearranged under the bound molecule, in that 1 of its Hf–O bonds parted. The binding includes that, and no barrier to it was searched for."]}}, "oxidised Co": "It isn't given here."}, "inhibitor_on_the_clean_surfaces": {"oxidised Co": {"cell": "1.40 nm², 120 atoms before the gas, 1×1 k-points and 540 eV", "whole_molecule": {"held_by": "2 bonds between its O and the face's Co, 2 hydrogen bonds between its H and the face's O and 1 hydrogen bond between its O and the face's H", "shortest_distances_Å": {"its O to the face's Co": 2.18, "its H to the face's O": 1.42, "its O to the face's H": 2.2}, "its_most_stretched_bond": "O–H, by 12%", "bader_charge_of_the_bound_molecule_e": -0.08, "binding_energy_eV": {"r²SCAN+rVV10": -2.22, "rev-vdW-DF2": -1.75, "optB88-vdW": -1.98, "HSE06-D3(BJ)": -2.17, "spread": "0.47 eV (21%)"}, "vibrations": "calculated", "desorption": {"log10_prefactor_per_second_at_250_C": 20.9, "log10_rate_constant_per_second": {"r²SCAN+rVV10": [-5.6, -0.5, 2.9], "rev-vdW-DF2": [0.0, 4.0, 6.7], "optB88-vdW": [-2.8, 1.8, 4.8], "HSE06-D3(BJ)": [-5.0, 0.0, 3.3], "spread": [5.6, 4.5, 3.8]}}}, "fastest_reaction_by_r²SCAN+rVV10_at_250_C": {"equation": "OH* + BuPO₃H₂ → O₂P(OH)Bu* + H₂O", "doubts": ["Some of these results are doubtful; see the notes after them."], "sort": "condensation of its O–H with the face's O–H group", "the_same_with_the_product_settled_to_a_lower_form_which_the_rates_do_not_use_eV": {"r²SCAN+rVV10": -1.55, "rev-vdW-DF2": -1.3, "optB88-vdW": -1.49, "HSE06-D3(BJ)": -1.67, "spread": "0.37 eV (24%)"}, "vibrations": "calculated and estimated", "notes_on_the_results": {"doubts": ["No barrier was found on the path to its product, so its rate is an upper limit."]}}, "other_reactions": [{"equation": "BuPO₃H₂ → O₂P(OH)Bu* + H*, by O–H scission", "doubts": ["Some of these results are doubtful; see the notes after them."], "notes_on_the_results": {"doubts": ["No barrier was found.", "Its reaction energy is that of a lower form of the product, to which no way was calculated."]}}]}, "HfO₂": {"cell": "1.19 nm², 105 atoms before the gas, 1×1 k-points and 540 eV", "whole_molecule": {"held_by": "1 bond between its O and the face's Hf and 2 hydrogen bonds between its H and the face's O", "shortest_distances_Å": {"its O to the face's Hf": 2.17, "its H to the face's O": 1.44}, "its_most_stretched_bond": "O–H, by 10%", "bader_charge_of_the_bound_molecule_e": -0.06, "binding_energy_eV": {"r²SCAN+rVV10": -2.2, "rev-vdW-DF2": -1.91, "optB88-vdW": -2.15, "HSE06-D3(BJ)": -2.32, "ωB97M-V": -2.15, "spread": "0.41 eV (19%)"}, "vibrations": "calculated", "desorption": {"log10_prefactor_per_second_at_250_C": 20.8, "log10_rate_constant_per_second": {"r²SCAN+rVV10": [-5.4, -0.3, 3.0], "rev-vdW-DF2": [-1.9, 2.5, 5.4], "optB88-vdW": [-4.8, 0.1, 3.4], "HSE06-D3(BJ)": [-6.8, -1.5, 2.1], "ωB97M-V": [-4.7, 0.2, 3.5], "spread": [4.9, 4.0, 3.3]}}}, "fastest_reaction_by_r²SCAN+rVV10_at_250_C": {"equation": "OH* + BuPO₃H₂ → O₂P(OH)Bu* + H₂O", "doubts": ["Some of these results are doubtful; see the notes after them."], "sort": "condensation of its O–H with the face's O–H group", "lengths_at_its_top_Å": {"O–H, parting": 1.61, "H–O, forming": 0.99, "Hf–O, forming": 2.83}, "vibrations": "calculated and estimated", "log10_prefactor_per_second_at_250_C": 12.7, "notes_on_the_results": {"doubts": ["Another proposed path, which might be lower, came to nothing in DFT.", "One of its bonds parts where no saddle was located, so its saddle is that of another stage."]}}, "other_reactions": [{"equation": "BuPO₃H₂ → PC₄H₁₀O₃* + H*", "notes_on_the_results": {"doubts": ["No barrier was found."]}}, {"equation": "BuPO₃H₂ → O₂P(OH)Bu* + H*, by O–H scission", "doubts": ["Some of these results are doubtful; see the notes after them."], "notes_on_the_results": {"doubts": ["At 250 °C its product mostly falls back.", "Another proposed path, which might be lower, came to nothing in DFT."]}}]}}, "inhibitor_layers": {"oxidised Co": {"form": "a layer of PC₄H₁₀O₃ and H from BuPO₃H₂, held by O–Co bonds (BuPO₃H₂ → PC₄H₁₀O₃* + H*)", "doubts": ["Some of these results are doubtful; see the notes after them."], "molecules_in_the_cell": 4, "molecules_per_nm2": 2.8, "height_Å": 6.7, "bonds_to_the_face": {"O–Co": {"for_each_molecule": 2.5, "mean_Å": 2.04}}, "hydrogen_bonds": {"the face's O–H to its O": {"for_each_molecule": 3.5, "mean_Å": 1.71}, "its O–H to the face's O": {"for_each_molecule": 0.2, "mean_Å": 1.76}}, "share_of_the_face_hidden_from_above": 0.88, "widest_opening_from_above_Å": 1.6, "widest_opening_with_one_missing_Å": 4.4, "face's_protons_left_in_the_cell": {"O–H": 15}, "energy_of_adding_the_first_eV": {"r²SCAN+rVV10": -3.22, "rev-vdW-DF2": -2.78, "optB88-vdW": -3.01, "HSE06-D3(BJ)": -3.38, "spread": "0.60 eV (19%)"}, "loss_by_heat": {"equation": "C₄H₉O₃P* + H* → C₄H₁₀ + O₃P*", "doubts": ["Some of these results are doubtful; see the notes after them."], "reaction_energy_with_the_by_product_in_the_gas_eV": {"r²SCAN+rVV10": 2.42, "rev-vdW-DF2": 1.68, "optB88-vdW": 1.87, "HSE06-D3(BJ)": 4.14, "spread": "2.46 eV (102%)"}, "vibrations": "calculated", "notes_on_the_results": {"doubts": ["The layer is crowded, in that its weakest molecule gains 0.6 eV less than a lone one in r²SCAN+rVV10. Any one molecule's loss can relieve that, so a fast loss may only thin the layer."]}}, "loss_by_H₂O": {"equation": "C₄H₉O₃P* + H* + H₂O → BuPO₃H₂ + OH*", "doubts": ["Where a top has no imaginary vibration, its softest one is taken as the reaction's.", "Some of these results are doubtful; see the notes after them."], "reaction_energy_with_the_by_product_in_the_gas_eV": {"r²SCAN+rVV10": 2.04, "rev-vdW-DF2": 1.53, "optB88-vdW": 1.79, "HSE06-D3(BJ)": 2.12, "spread": "0.59 eV (29%)"}, "vibrations": "calculated", "notes_on_the_results": {"doubts": ["Its top has no imaginary vibration among the atoms that were moved, so it's very flat, or needs more of the face to move.", "Its saddle is that of one stage of the reaction, and wasn't joined to the reactants and the product, so a higher one may lie on the way.", "This is of H₂O's binding. The face has rearranged under the bound molecule, in that 2 of its Co–O bonds parted. The binding includes that, and no barrier to it was searched for.", "The layer is crowded, in that its weakest molecule gains 0.6 eV less than a lone one in r²SCAN+rVV10. Any one molecule's loss can relieve that, so a fast loss may only thin the layer."]}}, "notes_on_the_results": {"doubts": ["A proton moved as the first molecule relaxed, so that its energy is that of PC₄H₉O₃, and not quite its equation's.", "The layer with a hole lies 0.5 eV above the best packing of as many molecules, and one of its face's atoms is 1.9 Å from its place on the clean face. So the hole may be more reactive than a site that was never filled."]}}, "HfO₂": {"form": "a layer of PC₄H₁₀O₃ from BuPO₃H₂, held by O–Hf bonds, in place of some of the face's OH (BuPO₃H₂ + OH* → PC₄H₁₀O₃* + H₂O)", "doubts": ["Some of these results are doubtful; see the notes after them."], "molecules_in_the_cell": 4, "molecules_per_nm2": 3.3, "height_Å": 5.4, "bonds_to_the_face": {"O–Hf": {"for_each_molecule": 2.0, "mean_Å": 2.19}}, "hydrogen_bonds": {"the face's O–H to its O": {"for_each_molecule": 0.5, "mean_Å": 2.08}, "its O–H to the face's O": {"for_each_molecule": 0.5, "mean_Å": 1.73}}, "share_of_the_face_hidden_from_above": 0.93, "widest_opening_from_above_Å": 1.6, "widest_opening_with_one_missing_Å": 3.3, "face's_protons_left_in_the_cell": {"O–H": 4}, "energy_of_adding_the_first_eV": {"r²SCAN+rVV10": -2.15, "rev-vdW-DF2": -1.81, "optB88-vdW": -2.03, "HSE06-D3(BJ)": -2.25, "ωB97M-V": -2.28, "spread": "0.47 eV (22%)"}, "loss_by_heat": {"equation": "C₄H₁₀O₃P* + H* → BuPO₃H₂", "doubts": ["Some of these results are doubtful; see the notes after them."], "note": "In r²SCAN+rVV10 its top is crossed far faster than this, and the rate is set by the escape of what leaves.", "reaction_energy_with_the_by_product_in_the_gas_eV": {"r²SCAN+rVV10": 4.0, "rev-vdW-DF2": 3.52, "optB88-vdW": 3.91, "HSE06-D3(BJ)": 4.0, "ωB97M-V": 4.18, "spread": "0.66 eV (16%)"}, "vibrations": "calculated and estimated", "notes_on_the_results": {"doubts": ["Its top has no imaginary vibration among the atoms that were moved, so it's very flat, or needs more of the face to move.", "The layer is crowded, in that its weakest molecule gains up to 0.8 eV less than a lone one in r²SCAN+rVV10. Any one molecule's loss can relieve that, so a fast loss may only thin the layer."]}}, "loss_by_H₂O": {"equation": "C₄H₁₀O₃P* + H₂O → BuPO₃H₂ + OH*", "doubts": ["Some of these results are doubtful; see the notes after them."], "note": "In r²SCAN+rVV10 its top is crossed far faster than this, and the rate is set by the escape of what leaves.", "reaction_energy_with_the_by_product_adsorbed_eV": {"rev-vdW-DF2": 0.0, "optB88-vdW": -0.08, "HSE06-D3(BJ)": 0.04, "ωB97M-V": -0.06}, "reaction_energy_with_the_by_product_in_the_gas_eV": {"r²SCAN+rVV10": 2.16, "rev-vdW-DF2": 1.96, "optB88-vdW": 2.25, "HSE06-D3(BJ)": 2.34, "ωB97M-V": 2.32, "spread": "0.38 eV (18%)"}, "vibrations": "calculated", "notes_on_the_results": {"doubts": ["Its saddle is very loose, or another motion's.", "This is of H₂O's binding. The face has rearranged under the bound molecule, in that 1 of its Hf–O bonds parted. The binding includes that, and no barrier to it was searched for.", "The layer is crowded, in that its weakest molecule gains up to 0.8 eV less than a lone one in r²SCAN+rVV10. Any one molecule's loss can relieve that, so a fast loss may only thin the layer."]}}, "notes_on_the_results": {"doubts": ["A proton moved as the first molecule relaxed, so that its energy is that of PC₄H₉O₃, and not quite its equation's.", "Its first molecule's energy is -2.15 eV in r²SCAN+rVV10, where the separate calculation of its reactions on the clean face gave -1.65, at another site or in another pose or cell."]}}}, "precursor_on_a_full_layer": {"oxidised Co": {"cell": "1.40 nm², with 196 atoms in the slab and its layer, 1×1 k-points and a cutoff of 540 eV", "whole_molecule": {"held_by": "no bond or hydrogen bond, going by distances", "shortest_distances_Å": {"its H to an inhibitor's H": 2.09}, "height_of_its_Hf_above_the_undisturbed_layer's_highest_heavy_atom_Å": 0.0, "bader_charge_of_the_bound_molecule_e": 0.03, "binding_energy_eV": {"r²SCAN+rVV10": -0.98, "rev-vdW-DF2": -0.86, "optB88-vdW": -1.34, "HSE06-D3(BJ)": -1.01, "spread": "0.48 eV (49%)"}, "vibrations": "estimated", "desorption": {"log10_prefactor_per_second_at_250_C": 19.1, "log10_rate_constant_per_second": {"r²SCAN+rVV10": [8.8, 10.8, 12.1], "rev-vdW-DF2": [10.1, 11.9, 13.0], "optB88-vdW": [4.4, 7.3, 9.1], "HSE06-D3(BJ)": [8.4, 10.4, 11.8], "spread": [5.7, 4.6, 3.9]}}}, "fastest_reaction_by_r²SCAN+rVV10_at_250_C": {"equation": "[C₄H₉O₃P]H* + Hf(NMe₂)₄ → [C₄H₉O₃P]Hf(NMe₂)₃* + HNMe₂, where the inhibitor's group is in square brackets", "doubts": ["Some of these results are doubtful; see the notes after them."], "sort": "an attack at the inhibitor's own O–H", "reaction_energy_with_the_by_product_in_the_gas_eV": {"r²SCAN+rVV10": -1.35, "rev-vdW-DF2": -1.49, "optB88-vdW": -1.9, "HSE06-D3(BJ)": -1.51, "spread": "0.55 eV (41%)"}, "desorption_barrier_of_the_by_product_eV": {"r²SCAN+rVV10": 0.85, "rev-vdW-DF2": 0.68, "optB88-vdW": 0.85, "HSE06-D3(BJ)": 0.69, "spread": "0.17 eV (20%)"}, "vibrations": "estimated", "notes_on_the_results": {"doubts": ["No barrier was found on the path to its product, so its rate is an upper limit.", "That nothing hinders its way from the gas is the learned potential's finding alone.", "Its product's acid group has another O that could also bond to the Hf. That chelate wasn't searched for, and may be lower.", "The search drew one of the face's own O atoms 2.4 Å up in the products, and the energies include that. No barrier to that was calculated."]}}, "other_reactions": [{"equation": "O–H* + Hf(NMe₂)₄ → O–Hf(NMe₂)₃* + HNMe₂", "doubts": ["Some of these results are doubtful; see the notes after them."], "r²SCAN+rVV10": {"reaction_energy_with_the_by_product_in_the_gas_eV": -1.27}, "notes_on_the_results": {"doubts": ["Its saddle wasn't followed down to the reactants and the products.", "Its product is a neutral HfC₆H₁₉N₃O with no bond to the face or the layer, which could desorb. That wasn't calculated, so its rate isn't that of anything's staying, and leaves out any escape before that product falls back.", "The search drew one of the face's own O atoms 2.6 Å up, and the energies include that. No barrier to that was calculated.", "The search drew one of the face's own O atoms 2.6 Å up in the products, and the energies include that. No barrier to that was calculated.", "Other bonds changed too, or an inhibitor was pushed up, and the energies include that."]}}]}, "HfO₂": {"cell": "1.19 nm², with 169 atoms in the slab and its layer, 1×1 k-points and a cutoff of 540 eV", "not_searched": ["The clean face's reaction Hf(NMe₂)₄ → Hf(NMe₂)₃* + NMe₂* wasn't searched here."], "whole_molecule": {"held_by": "no bond or hydrogen bond, going by distances", "shortest_distances_Å": {"its Hf to an inhibitor's H": 3.25}, "height_of_its_Hf_above_the_undisturbed_layer's_highest_heavy_atom_Å": 2.3, "bader_charge_of_the_bound_molecule_e": 0.03, "binding_energy_eV": {"r²SCAN+rVV10": -0.78, "rev-vdW-DF2": -0.69, "optB88-vdW": -1.05, "HSE06-D3(BJ)": -0.8, "ωB97M-V": -0.87, "spread": "0.36 eV (46%)"}, "vibrations": "estimated", "desorption": {"log10_prefactor_per_second_at_250_C": 19.1, "log10_rate_constant_per_second": {"r²SCAN+rVV10": [11.1, 12.6, "at once"], "rev-vdW-DF2": [12.2, "at once", "at once"], "optB88-vdW": [7.9, 10.1, 11.5], "HSE06-D3(BJ)": [10.9, 12.5, "at once"], "ωB97M-V": [10.0, 11.8, 12.9], "spread": [4.3, null, null]}}}, "other_reactions": [{"equation": "Hf(NMe₂)₄ → HfC₈H₂₄N₄(H)*, with what it took from the face in brackets", "doubts": ["Some of these results are doubtful; see the notes after them."], "r²SCAN+rVV10": {"reaction_energy_eV": 0.15}, "notes_on_the_results": {"doubts": ["At 250 °C its product mostly falls back.", "Its saddle wasn't followed down to the reactants and the products.", "Its product has a HfC₈H₂₅N₄ with no bond to the face or the layer. Whether that would stay wasn't calculated."]}}]}}, "precursor_on_a_layer_with_one_molecule_missing": {"oxidised Co": {"cell": "1.40 nm², with 177 atoms in the slab and its layer, 1×1 k-points and a cutoff of 540 eV", "doubts": ["Some of these results are doubtful; see the notes after them."], "whole_molecule": {"held_by": "bonding of its Hf to the face's O and hydrogen bonding of its N to an inhibitor's H", "shortest_distances_Å": {"its N to an inhibitor's H": 1.86, "its Hf to the face's O": 2.31}, "height_of_its_Hf_above_the_undisturbed_layer's_highest_heavy_atom_Å": -1.5, "bader_charge_of_the_bound_molecule_e": 0.05, "binding_energy_eV": {"r²SCAN+rVV10": -1.15, "rev-vdW-DF2": -1.08, "optB88-vdW": -1.6, "HSE06-D3(BJ)": -1.12, "spread": "0.52 eV (45%)"}, "vibrations": "estimated", "desorption": {"log10_prefactor_per_second_at_250_C": 22.3, "log10_rate_constant_per_second": {"r²SCAN+rVV10": [9.5, 12.0, "at once"], "rev-vdW-DF2": [10.3, 12.6, "at once"], "optB88-vdW": [4.1, 7.6, 10.0], "HSE06-D3(BJ)": [9.9, 12.3, "at once"], "spread": [6.2, 5.0, null]}}}, "notes_on_the_results": {"doubts": ["Other bonds changed too, or an inhibitor was pushed up, and the energies include that."]}}, "HfO₂": {"cell": "1.19 nm², with 153 atoms in the slab and its layer, 1×1 k-points and a cutoff of 540 eV", "not_searched": ["The clean face's reaction Hf(NMe₂)₄ → Hf(NMe₂)₃* + NMe₂* wasn't searched here."], "whole_molecule": {"held_by": "hydrogen bonding of its N to an inhibitor's H", "shortest_distances_Å": {"its N to an inhibitor's H": 1.78}, "height_of_its_Hf_above_the_undisturbed_layer's_highest_heavy_atom_Å": -0.7, "bader_charge_of_the_bound_molecule_e": 0.08, "binding_energy_eV": {"r²SCAN+rVV10": -1.02, "rev-vdW-DF2": -0.86, "optB88-vdW": -1.27, "HSE06-D3(BJ)": -1.09, "ωB97M-V": -1.07, "spread": "0.41 eV (40%)"}, "vibrations": "estimated", "desorption": {"log10_prefactor_per_second_at_250_C": 19.1, "log10_rate_constant_per_second": {"r²SCAN+rVV10": [6.9, 9.3, 10.8], "rev-vdW-DF2": [8.8, 10.8, 12.1], "optB88-vdW": [3.9, 6.9, 8.8], "HSE06-D3(BJ)": [6.1, 8.6, 10.3], "ωB97M-V": [6.3, 8.8, 10.4], "spread": [4.9, 3.9, 3.3]}}}, "fastest_reaction_by_r²SCAN+rVV10_at_250_C": {"equation": "O–H* + Hf(NMe₂)₄ → O–Hf(NMe₂)₃* + HNMe₂, where the product has changes beyond this equation (1 more N–H bond formed with the surface's H)", "doubts": ["Some of these results are doubtful; see the notes after them."], "sort": "exchange of its NMe₂ with the face's O–H", "lengths_at_its_top_Å": {"O–H, parting": 1.19, "H–N, forming": 1.33, "Hf–O, forming": 3.29}, "reaction_energy_with_the_by_product_in_the_gas_eV": {"r²SCAN+rVV10": -2.6, "rev-vdW-DF2": -2.26, "optB88-vdW": -2.66, "HSE06-D3(BJ)": -2.59, "ωB97M-V": -2.87, "spread": "0.61 eV (23%)"}, "vibrations": "calculated and estimated", "log10_prefactor_per_second_at_250_C": 8.6, "notes_on_the_results": {"doubts": ["Other bonds changed too, or an inhibitor was pushed up, and the energies include that."]}}, "other_reactions": [{"equation": "Hf(NMe₂)₄ → its products* (H–N formed)", "doubts": ["Some of these results are doubtful; see the notes after them."], "notes_on_the_results": {"doubts": ["No barrier was found.", "At 250 °C its product mostly falls back.", "That nothing hinders its way from the gas is the learned potential's finding alone.", "Other bonds changed too, or an inhibitor was pushed up, and the energies include that."]}}]}}, "comparison": {"about": "These are calculated steps on ideal slabs, and no forecast of whether or where a film grows, even where the methods agree. A rule that we built on such steps called 22 of 50 published cases of selective deposition rightly (44%), where always saying “no selectivity” gets 25. What follows comes from the same states as the rates above. The precursor's uptake is how often an empty site gains it for at least a second. Where the bound molecule stays that long, every collision is assumed to count, less any that a calculated saddle before that state turns back. Otherwise it's the collisions times the chance of its likeliest reaction that leaves its central atom there. It has a range where a product can fall back or carry that atom off, or where the whole molecule, if it ignored its neighbours, would fill most sites but leaves within a second, as the further step that uses that state up takes a second or no time. Where r²SCAN+rVV10 has a by-product leave within that second, its calculated exit is the further step, and gives no range. By our own criterion the inhibitor stays where a lone molecule takes the layer's form within 100 s at 100 Pa, and then can't return to the gas within a second. A form that loses an H to a metal, or an acidic one to a bare metallic nitride's N or a metal's adsorbed O (whose hop to the metal is assumed), stays instead unless it's over 0.2 eV uphill in free energy, with that H adsorbed or gone as H₂ at 0.1 Pa, and always where we lack the H's energy. The layer is then taken to be complete, unless heat removes one of its molecules, or takes one over the top of a scission on a metal (other than a β hydrogen's), within a second, which may only thin it, and the precursor then has no rate. Nor has it where a form that wouldn't last crosses such a top, or loses one of two fragments other than H, sooner than it returns to the gas. Otherwise, where no form stays the surface is taken to be clean, though a few molecules may still break there, and where only another form does, whose layer wasn't calculated, the precursor has no rate. A layer is full by our own cut-off on what a further molecule gains, and a missing molecule's site is as it was before the inhibitor came. Further bonds, cross-links and reactions of a molecule's leftover ligands are left out, and only a few sorts of loss were searched. A form that has given off a by-product is assumed not to return, though on a hydroxylated oxide it might, by taking a neighbouring OH's proton.", "the_inhibitor's_fate": {"oxidised Co": {"r²SCAN+rVV10": ["stays", "stays", "stays, but may thin as its last molecule goes back"], "rev-vdW-DF2": ["stays", "stays, but may thin as its last molecule goes back", "stays, but may thin as its last molecule goes back"], "optB88-vdW": ["stays", "stays, but may thin as its last molecule goes back", "stays, but may thin as its last molecule goes back"], "HSE06-D3(BJ)": ["stays", "stays", "stays, but may thin as its last molecule goes back"]}, "HfO₂": {"r²SCAN+rVV10": ["stays", "stays", "stays"], "rev-vdW-DF2": ["stays", "stays", "stays"], "optB88-vdW": ["stays", "stays", "stays"], "HSE06-D3(BJ)": ["stays", "stays", "stays"], "ωB97M-V": ["stays", "stays", "stays"]}}, "at_250_C": {"the inhibitor": "By r²SCAN+rVV10, on oxidised Co the inhibitor stays, and on HfO₂ it stays. On HfO₂ one more molecule would still lower the free energy, by up to 0.8 eV, so a real layer may be denser, and may block better. The film's own surface is like HfO₂, so in this model further doses of the inhibitor would fare on the film as they do there."}}}